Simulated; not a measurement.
{"series": "Sb through sheets with a six-atom hole (one ring) whose 6 rim atoms each carry one H", "what_changes": "the sheet", "about": "These values are gathered from the members' own records, and the series may have further members that aren't given here. A pair of members is compared in the methods that have both. The methods disagree on it if two put it in opposite orders, each by more than any stated margin, and it's otherwise too close to tell if one is within that margin. Signs are counted likewise. A percentage is null where the mean size is within the margin. Agreement between methods doesn't show that they're right.", "quantities": [{"quantity": "the barrier for one neutral atom to pass through, from where it lands on the upper face (0 where it falls into the opening; a low one can hide a deep trap, as it leaves out the energy to get away), in eV", "methods_and_checks": ["Plane-wave PAW DFT in our DFT code, on a neutral, free-standing sheet. r²SCAN+rVV10 (in TaS₂ and NbS₂, rev-vdW-DF2) relaxed the minima and paths, which the learned potential PET-MAD-S 1.6 proposed, and the other functionals are single points at its structures. The barriers are unchecked, as we found no measured one for a metal's passage through a known opening. Against related measurements, mostly on supported sheets or bulk crystals, r²SCAN+rVV10 missed two of our marks. Taking a top under the free atom's energy plus 0.3 eV as passable, it gave 4 of 5 reported outcomes (3 of them inferred with DFT's help), but not the only one that was blocked, Au at bilayer silica. For K on graphene it gave a binding 46% (0.46 eV) stronger, and a height just over 7% lower, than those on graphite, against marks of 25% and 7%. It met our marks on 6 bond lengths in graphene's holes (1.2% off on average; 4 are EXAFS fits of N-doped carbon powders) and on adatoms' sites and magnetism (5 of 6 right, but not Co's site). The search can miss a lower path or minimum. A second one, with other random starts and twice the effort, moved 5 of 58 random cases' barriers by over 0.1 eV: one down by 0.4 eV (53%), and four up by 8 to 14%. Another learned potential led DFT to a barrier over 0.1 eV lower in 2 of 27 (by 4 to 5%), and to such a deeper minimum in 1 of 28 (by 7% of its binding). Cells about twice as large moved 10 barriers by 0.05 eV on average (1.5% of their mean, but 45% of the smallest), and their binding energies by up to 7%, though the cases that depend most on the k-mesh weren't among them. In 4 cases VASP, on the same structures, differed by up to 0.02 eV in the barrier (at most 8%) and up to 0.13 eV in the binding energy (29% of that one)."], "members": [{"member": "graphene", "note": "In r²SCAN+rVV10 the cell's moment is 3 μB at the upper landing and 1 at the top, so the barrier assumes that the spin changes freely on the way.", "r²SCAN+rVV10": 1.57, "HSE06+rVV10": 1.62, "rev-vdW-DF2": 1.21, "RPBE": 1.55}, {"member": "monolayer h-BN", "note": "In r²SCAN+rVV10 the cell's moment is 3 μB at the upper landing and 1 at the top, so the barrier assumes that the spin changes freely on the way.", "r²SCAN+rVV10": 1.89, "HSE06+rVV10": 1.85, "rev-vdW-DF2": 1.58, "RPBE": 1.83}], "agreement": {"margin": 0.1, "all methods": {"on_each_member's_sign": {"agree": 2, "disagree": 0}, "on_each_pair's_order": {"agree": 1, "disagree": 0}}, "HSE06+rVV10 against r²SCAN+rVV10": {"on_each_member's_sign": {"agree": 2, "disagree": 0}, "on_each_pair's_order": {"agree": 1, "disagree": 0}, "mean_difference": 0.005, "mean_absolute_difference_as_percent_of_the_mean_size": 2.6, "mean_absolute_difference_in_changes_between_members_as_percent_of_their_mean_size": 28.1}, "rev-vdW-DF2 against r²SCAN+rVV10": {"on_each_member's_sign": {"agree": 2, "disagree": 0}, "on_each_pair's_order": {"agree": 1, "disagree": 0}, "mean_difference": -0.335, "mean_absolute_difference_as_percent_of_the_mean_size": 19.4, "mean_absolute_difference_in_changes_between_members_as_percent_of_their_mean_size": 15.6}, "RPBE against r²SCAN+rVV10": {"on_each_member's_sign": {"agree": 2, "disagree": 0}, "on_each_pair's_order": {"agree": 1, "disagree": 0}, "mean_difference": -0.04, "mean_absolute_difference_as_percent_of_the_mean_size": 2.3, "mean_absolute_difference_in_changes_between_members_as_percent_of_their_mean_size": 12.5}}}, {"quantity": "the atom's binding energy in the deepest minimum that was found at the opening with the sheet's atoms in their places, from the free atom (positive where it binds), in eV", "methods_and_checks": ["Plane-wave PAW DFT in our DFT code, on a neutral, free-standing sheet. r²SCAN+rVV10 (in TaS₂ and NbS₂, rev-vdW-DF2) relaxed the minima and paths, which the learned potential PET-MAD-S 1.6 proposed, and the other functionals are single points at its structures. The barriers are unchecked, as we found no measured one for a metal's passage through a known opening. Against related measurements, mostly on supported sheets or bulk crystals, r²SCAN+rVV10 missed two of our marks. Taking a top under the free atom's energy plus 0.3 eV as passable, it gave 4 of 5 reported outcomes (3 of them inferred with DFT's help), but not the only one that was blocked, Au at bilayer silica. For K on graphene it gave a binding 46% (0.46 eV) stronger, and a height just over 7% lower, than those on graphite, against marks of 25% and 7%. It met our marks on 6 bond lengths in graphene's holes (1.2% off on average; 4 are EXAFS fits of N-doped carbon powders) and on adatoms' sites and magnetism (5 of 6 right, but not Co's site). The search can miss a lower path or minimum. A second one, with other random starts and twice the effort, moved 5 of 58 random cases' barriers by over 0.1 eV: one down by 0.4 eV (53%), and four up by 8 to 14%. Another learned potential led DFT to a barrier over 0.1 eV lower in 2 of 27 (by 4 to 5%), and to such a deeper minimum in 1 of 28 (by 7% of its binding). Cells about twice as large moved 10 barriers by 0.05 eV on average (1.5% of their mean, but 45% of the smallest), and their binding energies by up to 7%, though the cases that depend most on the k-mesh weren't among them. In 4 cases VASP, on the same structures, differed by up to 0.02 eV in the barrier (at most 8%) and up to 0.13 eV in the binding energy (29% of that one)."], "members": [{"member": "graphene", "r²SCAN+rVV10": 0.24, "HSE06+rVV10": 0.25, "rev-vdW-DF2": 0.24, "RPBE": -0.11}, {"member": "monolayer h-BN", "note": "In r²SCAN+rVV10 a minimum with an atom of the sheet out of its place lies 0.18 eV deeper.", "r²SCAN+rVV10": 0.2, "HSE06+rVV10": 0.2, "rev-vdW-DF2": 0.2, "RPBE": -0.11}], "agreement": {"margin": 0.1, "all methods": {"on_each_member's_sign": {"agree": 0, "disagree": 2}, "on_each_pair's_order": {"agree": 0, "disagree": 0, "too_close_to_tell": 1}}, "HSE06+rVV10 against r²SCAN+rVV10": {"on_each_member's_sign": {"agree": 2, "disagree": 0}, "on_each_pair's_order": {"agree": 0, "disagree": 0, "too_close_to_tell": 1}, "mean_difference": 0.005, "mean_absolute_difference_as_percent_of_the_mean_size": 2.3, "mean_absolute_difference_in_changes_between_members_as_percent_of_their_mean_size": null}, "rev-vdW-DF2 against r²SCAN+rVV10": {"on_each_member's_sign": {"agree": 2, "disagree": 0}, "on_each_pair's_order": {"agree": 0, "disagree": 0, "too_close_to_tell": 1}, "mean_difference": 0.0, "mean_absolute_difference_as_percent_of_the_mean_size": 0.0, "mean_absolute_difference_in_changes_between_members_as_percent_of_their_mean_size": null}, "RPBE against r²SCAN+rVV10": {"on_each_member's_sign": {"agree": 0, "disagree": 2}, "on_each_pair's_order": {"agree": 0, "disagree": 0, "too_close_to_tell": 1}, "mean_difference": -0.33, "mean_absolute_difference_as_percent_of_the_mean_size": 150.0, "mean_absolute_difference_in_changes_between_members_as_percent_of_their_mean_size": null}}}]}